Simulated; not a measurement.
{"formula": "Ag5ZnAl2", "space_group": "Pbam", "property": "electric field gradients and quadrupole couplings", "method": {"name": "r²SCAN", "program": "dft", "known_error": "In our tests on 74 crystals, 83 quadrupole couplings of various elements lay typically 10% from the measured ones, and within 25% four times in five, though small ones can be far off."}, "notes": ["The gradients are for atoms at rest. Vzz is the tensor's principal value of largest size. A coupling is the size of eQVzz/h, for the isotope's tabulated quadrupole moment Q (Stone, IAEA, INDC(NDS)-0833, 2021). A site's number counts its element's sites in the structure's order."], "caution": "Some of these results are doubtful; see the notes after them.", "structure": {"cell": {"a": 5.559, "b": 10.808, "c": 4.318}, "sites": [["Ag", "2a", 0, 0, 0], ["Ag", "4g", 0.1046, 0.2576, 0], ["Ag", "4h", 0.1714, 0.6134, 0.5], ["Zn", "2c", 0, 0.5, 0], ["Al", "4h", 0.1681, 0.8694, 0.5]], "relaxed_in": "r²SCAN", "starting_structure": "a calculated one from the Alexandria database"}, "values": {"sites": {"Ag1": {"Vzz_1e21_V_per_m2": 3.43, "asymmetry": 0.49}, "Ag2": {"Vzz_1e21_V_per_m2": -2.7, "asymmetry": 0.17}, "Ag3": {"Vzz_1e21_V_per_m2": -1.54, "asymmetry": 0.31}, "Zn": {"Vzz_1e21_V_per_m2": 1.9, "asymmetry": 0.03, "isotope": "67Zn", "quadrupole_coupling_size_MHz": 5.61, "highest_NQR_line_MHz": 1.68}, "Al": {"Vzz_1e21_V_per_m2": -0.38, "asymmetry": 0.64, "Vzz_axis": "along c", "isotope": "27Al", "quadrupole_coupling_size_MHz": 1.34, "highest_NQR_line_MHz": 0.377}}}, "ground_state": {"method": "r²SCAN", "program": "dft", "energy_above_hull_meV_per_atom": 26, "magnetic_order": "none"}, "notes_on_the_results": {"notes": ["At Al, a coarser mesh of k-points changes the gradient by 13%.", "By Löwdin's projections, Al's p orbital along the axis of Vzz holds 1.00 electrons, and the two across it 0.92 each on average. These counts move charge from anions to cations, so they compare only between sites with like neighbours, and to about 0.03 electron. In our tests an imbalance of under 0.2 electron followed the gradient poorly.", "At Ag1, Ag2, Ag3 and Zn, a coarser mesh of k-points may change the gradient by up to a quarter, or by 0.04 × 10²¹ V/m² where it is small."]}, "run_times": {"this_property": ["r²SCAN single point with electric field gradients, 2 runs (16 atoms): 14 s (378 k-points) and 22 s (704 k-points) on 16 vCPUs (AMD EPYC).", "r²SCAN single point (16 atoms, 378 k-points): 13 s on 16 vCPUs (AMD EPYC).", "Together these used 13 vCPU-minutes."]}}